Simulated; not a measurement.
{"formula": "Cs2RbBAs2", "space_group": "C2/c", "property": "orbital make-up of the electronic states", "method": {"name": "r²SCAN+rVV10, with Löwdin's projections of the states", "program": "our DFT code", "known_error": "In our tests on 61 crystals, our DFT code and VASP agreed within 0.05 eV on a centre and 1 point on a share nine times in ten, but another choice of orbitals often changes a share by 10 to 60% of itself, and typically moves a centre by 0.1 eV, or by 0.3 for an early metal's d and 0.7 for a metal's p."}, "notes": ["Our DFT code projects the states on free atoms' orbitals, made orthogonal by Löwdin's method, and our own script averages over energy, so counts and shares are approximate.", "A shell's centre is the mean energy of the middle 80% of its filled states, over all its element's atoms, and its marks are the means around their 10% and 90% points. Its count includes its share of the bonds, so a formally empty shell has one too.", "Energies are from the valence-band top, and states are counted down to −17 eV. A shell may have gaps between its marks, so its centre is a mean and needn't be a level. Weight in a distant band can pull a mark far out, and the centre too.", "The shares of the highest filled and the lowest empty state are means over any states that are degenerate with them. Those within 0.3 eV can differ, since a flatter band nearby can outweigh that state.", "The empty d shell of Cs isn't projected on, so the other atoms' shares take in part of that weight.", "These states are calculated without spin–orbit coupling, which would split Cs 5p and Rb 4p.", "The remaining notes are on the crystal's structure and ground state.", "The gap in r²SCAN+rVV10 is typically 20 to 30% too narrow, by our tests."], "caution": "Some of these results are doubtful; see the notes after them.", "structure": {"cell": {"a": 9.725, "b": 9.861, "c": 9.864, "beta": 110.8}, "sites": [["Cs", "8f", 0.1985, 0.052, 0.4824], ["Rb", "4e", 0, 0.648, 0.25], ["B", "4e", 0, 0.2921, 0.25], ["As", "8f", 0.1249, 0.2888, 0.1433]], "relaxed_in": "r²SCAN+rVV10", "starting_structure": "a calculated one, made by putting other elements into a structure from the Materials Project or the Crystallography Open Database and relaxing it with the learned potential PET-OMat"}, "values": {"filled_shells": {"Cs 5p": {"electrons_per_atom": 6.0, "centre_eV": -9.0, "lower_mark_eV": -9.4, "upper_mark_eV": -8.7}, "Rb 4p": {"electrons_per_atom": 6.0, "centre_eV": -11.93, "lower_mark_eV": -12.0, "upper_mark_eV": -11.8}, "B 2p": {"electrons_per_atom": 2.5, "centre_eV": null, "lower_mark_eV": null, "upper_mark_eV": -1.5}, "As 4s": {"electrons_per_atom": 1.6, "centre_eV": -9.43, "lower_mark_eV": -11.0, "upper_mark_eV": -3.8}, "As 4p": {"electrons_per_atom": 4.1, "centre_eV": -1.33, "lower_mark_eV": -4.1, "upper_mark_eV": -0.1}}, "shares_within_0.3_eV_of_the_valence_band_top_percent": {"As 4p": 91, "the rest": 8}, "shares_within_0.3_eV_of_the_conduction_band_bottom_percent": {"B 2p": 31, "As 4p": 10, "As 4s": 1, "the rest": 59}, "shares_of_the_highest_filled_state_percent": {"As 4p": 93, "B 2p": 1, "the rest": 6}, "shares_of_the_lowest_empty_state_percent": {"B 2p": 30, "As 4p": 7, "the rest": 63}}, "ground_state": {"method": "r²SCAN+rVV10", "program": "our DFT code", "energy_above_hull_meV_per_atom": 9, "magnetic_order": "none"}, "notes_on_the_results": {"notes": ["Part of B 2p lies far down, among the s bands, which pull its lower mark down to −10.0 eV, and can pull its centre too, which comes out at −3.42 eV, so neither is given as a value.", "The highest energy at which Cs 5p holds most of the states is −8.60 eV, and the next band begins 4.05 eV above that. The highest energy at which Rb 4p holds most of the states is −11.80 eV, and the next band begins 0.70 eV above that.", "The rest of the states lies in shells that aren't named, such as most elements' outer s, or in no orbital, as between the atoms. At the conduction-band bottom it is so large that the named shells are a poor description. Most metals' empty p shells aren't projected on, so their neighbours' counts and shares take in part of that weight."]}, "run_times": {"this_property": ["Our DFT code, r²SCAN+rVV10 single point with density of states (12 atoms, 48 k-points, 486-point k-mesh for the density of states): 23 s on 16 vCPUs (AMD EPYC)."]}}